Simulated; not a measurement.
{"formula": "Co5Pt2", "space_group": "C2/m", "property": "magnetocrystalline anisotropy and orbital moments", "method": {"name": "r²SCAN with spin–orbit coupling, in the projected form, by second variation, summed by tetrahedra, without the spins' canting", "program": "dft", "known_error": "On 20 ferromagnetic metals in our tests, given their measured structures and orders, it had the measured easy direction for 16 and the anisotropy constant within a factor of two for 10, but another order can reverse its sign. r²SCAN has no unique form for spins that can tilt. On 60 random magnets with small cells, in the DFT code but with smearing, older PAW data and coarser k-meshes, the spin–orbit part in its multicollinear form, which we trust less, differed from the projected form's by a median of 21%, and had the other sign for 6."}, "notes": ["The anisotropy field is 2K/M, the magnetic hardness is √(K/μ₀M²), and the bound on the energy product is for a coercivity as large as that field.", "With so heavy an element, second variation can be a third off a self-consistent result.", "The anisotropy is for 0 K, and includes the dipolar energy. We haven't tested the orbital moments against measurements.", "An element's sites are numbered as they come in the structure.", "The remaining notes are on the crystal's structure and ground state.", "r²SCAN puts the magnetic metals Cr, Fe and Co too low in energy beside many of their compounds, so one that has been made can seem unstable, most of all where that element is among its competing phases.", "r²SCAN can give a metal moments that are too large, or that the real one lacks, and can choose the wrong order."], "values": {"anisotropy_constant_MJ_per_m3": 3.13, "anisotropy_energy_meV_per_magnetic_atom": 0.34, "easy_axis": "[3 0 −1]", "hard_axis": "[0.26 0 1]", "direction_is_clear_of_the_k_point_error": true, "anisotropy_field_T": 5.6, "magnetic_hardness_parameter": 1.42, "bound_on_the_energy_product_kJ_per_m3": 391, "spin_magnetisation_T": 1.4, "orbital_moments_μB": {"spins along [3 0 −1]": {"Co1": 0.064, "Co2": 0.084, "Co3": 0.077, "Pt": 0.082}, "spins along b": {"Co1": 0.084, "Co2": 0.081, "Co3": 0.073, "Pt": 0.093}}}, "structure": {"cell": {"a": 8.197, "b": 3.654, "c": 5.804, "beta": 98.7}, "sites": [["Co", "2a", 0, 0, 0], ["Co", "4i", 0.1498, 0, 0.4258], ["Co", "4i", 0.2865, 0, 0.8563], ["Pt", "4i", 0.4278, 0, 0.2789]], "relaxed_in": "r²SCAN", "starting_structure": "a calculated one from the Alexandria database"}, "ground_state": {"method": "r²SCAN", "program": "dft", "energy_above_hull_meV_per_atom": 56, "magnetic_order": "ferromagnetic"}, "notes_on_the_results": {"notes": ["Spin–orbit coupling is added to the collinear state by second variation. In r²SCAN the spin moments within atomic spheres are Co1 1.99, Co2 2.08, Co3 2.07, Pt 0.37 μB. The magnetic atoms are taken to be those of Co1, Co2 and Co3.", "The easiest direction is [3 0 −1]. Spins along b cost 0.336 meV per magnetic atom more, and along [0.26 0 1], the hardest, 0.527. The barrier between the first two is K = 3.13 MJ/m³, to within about 0.12 from the k-points and how they are summed.", "In meV per magnetic atom, the energy along b less that along [3 0 −1] is made of +0.343 from spin–orbit coupling in second variation with smearing, −0.003 from removing the smearing and −0.004 from the dipolar fields between the atoms (without a sample's shape). Half the change in each element's spin–orbit energy is Co −0.117, Pt +0.441. That splits what two elements cause together equally between them, and would add up to the first part if second order were exact.", "Orbital moments are means over a site's atoms, projected on orthogonalised (Löwdin) atomic orbitals, in second variation, and positive where parallel to the atom's spin.", "The dipolar part is summed over the spin density of the run without spin–orbit coupling. It leaves out each atom's field on itself, taking an atom to be all the points that lie nearest to it.", "In its projected form, r²SCAN sees the spin density only along the direction that is being tested, so a tilt of the spins away from that direction has no exchange field. Symmetry lets the spins cant when they lie along some of these directions. The projected form leaves out the energy of that canting, which can exceed the whole anisotropy, and reverse its sign.", "The finest k-mesh has 12,960 points. The directions' energies are summed on it by tetrahedra, which have no smearing but converge more slowly with the k-mesh. The density, the spin and orbital moments and the elements' shares have a Gaussian smearing of 0.1 eV. The PAW data and the cutoff, of 627 eV, are the defaults of the DFT code."]}, "run_times": {"this_property": ["r²SCAN single point (7 atoms, 480 k-points, spin-polarised): 1.9 min on 4 vCPUs (Intel Xeon).", "NumPy and SciPy, dipolar sum over the spin density: 8 s on 4 vCPUs (Intel Xeon).", "r²SCAN single point with force-theorem magnetic anisotropy, continued from the converged state, 2 runs (7 atoms, 480 k-points, spin-polarised): 18 min (3,840-point k-mesh for the non-self-consistent bands) and 46 min (12,960-point k-mesh for the non-self-consistent bands) on 4 vCPUs (Intel Xeon).", "Together these used 4.4 vCPU-hours."]}}